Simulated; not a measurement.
{"formula": "Ga2O3", "space_group": "R-3c", "property": "a dopant's or impurity's charge states, levels and formation energy", "of": {"defect": "interstitial H"}, "series": ["Guests between the atoms in Ga2O3 (R-3c)", "H between the atoms in different crystals"], "results": {"r²SCAN": {"method": {"name": "r²SCAN supercell at one k-point, searched from several starting structures in PBEsol, corrected for its size, and set against HSE06's band edges, with the energies of the states that are stable or nearly so from a larger supercell of 190 atoms", "program": "VASP 6.6.1 for the supercells and the alignment of the band edges, and our DFT code for the host's permittivities, gap in HSE06 and competing phases, with our own scripts for the search, the relaxations and the size correction", "known_error": "As it's run here, 10 levels of interstitial hydrogen were 0.07 eV from measured ones on average, or 25% of their mean depth, and mostly too deep. The tests of the method as it's run here weren't blind: the calculation, and our rules for which values count, were refined after results on those cases had been seen, though nothing was fitted to them. With earlier builds and no larger supercell, a blind test passed our mark on hydrogen in eight semiconductors, whose depths were 0.07 eV from measured ones on average (17% of the mean depth). In wide gaps hydrogen came out deep where a shallow state is also seen. Formation energies were checked only for 8 interstitial 3d metals in Si, and were 0.43 eV (16%) from measured ones on average, and mostly too low.", "formation_energies": "They are VASP's, all lowered by 0.06 eV, which is our DFT code's difference from it on single points at a charge of +1, each with its own elements. That is because VASP's PAW files here are lighter."}, "values": {"host_band_gap_in_HSE06_eV": 4.64, "stable_charges": [1, 0], "transition_levels": [{"charges": "+1/0", "rests_on": "a hydrogen-like model with r²SCAN's band mass", "above_valence_band_eV": 4.62, "below_conduction_band_eV": 0.02, "kind": "shallow donor"}], "formation_energy_with_fermi_level_at_valence_band_top_eV": {"+1": -1.82, "0": 2.8, "-1": 7.79}, "formation_energy_with_fermi_level_in_mid_gap_eV": 0.5, "growth_for_these_energies": {"favours_the_defect": "most", "chemical_potentials_from_elements_at_0_K_eV": {"H": -0.71}, "in_equilibrium_with": ["H₂ gas at 1000 K and 1 bar"]}}, "bader_charges": {"method": "Bader's partition of r²SCAN's density in our DFT code, on VASP's structures and spins, in units of e. They are usually much smaller than formal charges.", "by_the_cell's_charge": {"+1": {"guest": 0.6, "nearest_neighbours": [{"element": "O", "count": 1, "mean_charge": -1.31, "in_the_perfect_crystal": -1.34}]}}}, "second_code": {"method": "Our DFT code repeated the stable states in r²SCAN as single points on VASP's structures and spins, with its own PAW files and its own energies of the elements. It then searched each for a lower electronic state, with the spin free and the atoms held. The structures, the band edges, any change in a larger supercell and any hydrogen-like estimate are taken from the first calculation, so those aren't checked.", "formation_energy_from_the_elements_in_mid_gap": {"VASP_eV": -0.16, "dft_eV": -0.21, "difference_as_percent": -36.5}, "search_by_charge": {"+1": "It found no state more than 0.05 eV lower."}}}, "HSE06": {"method": {"name": "HSE06 supercell at one k-point, with the atoms relaxed from where r²SCAN left them after a search in PBEsol, and corrected for its size, with r²SCAN's changes of energy in a larger supercell of 190 atoms", "program": "Our DFT code, after the semilocal runs in VASP 6.6.1, with our own scripts for the search, the relaxations and the size correction", "known_error": "As it's run here, 10 levels of interstitial hydrogen were 0.06 eV from measured ones on average, or 23% of their mean depth. The tests of the method as it's run here weren't blind: the calculation, and our rules for which values count, were refined after results on those cases had been seen, though nothing was fitted to them. With an earlier build of VASP, no larger supercell and the atoms held, a blind test passed our mark on hydrogen in eight semiconductors, whose depths were 0.09 eV from measured ones on average (20% of the mean depth). In wide gaps hydrogen came out deep where a shallow state is also seen."}, "values": {"host_band_gap_eV": 4.64, "stable_charges": [1, 0], "transition_levels": [{"charges": "+1/0", "rests_on": "a hydrogen-like model with r²SCAN's band mass", "above_valence_band_eV": 4.62, "below_conduction_band_eV": 0.02, "kind": "shallow donor"}]}}, "DD-RSH-CAM": {"method": {"name": "DD-RSH-CAM supercell at one k-point, with the atoms relaxed from where r²SCAN left them after a search in PBEsol, and corrected for its size, with r²SCAN's changes of energy in a larger supercell of 190 atoms", "program": "Our DFT code, after the semilocal runs in VASP 6.6.1, with our own scripts for the search, the relaxations and the size correction", "known_error": "As it's run here, 10 levels of interstitial hydrogen were 0.18 eV from measured ones on average, or 67% of their mean depth, and mostly too deep. We count that as a miss. The tests of the method as it's run here weren't blind: the calculation, and our rules for which values count, were refined after results on those cases had been seen, though nothing was fitted to them. With an earlier build of VASP, no larger supercell and the atoms held, a blind test passed our mark on hydrogen in eight semiconductors, whose depths were 0.13 eV from measured ones on average (29% of the mean depth). In wide gaps hydrogen came out deep where a shallow state is also seen."}, "values": {"host_band_gap_eV": 5.89, "stable_charges": [1, 0], "transition_levels": [{"charges": "+1/0", "rests_on": "a hydrogen-like model with r²SCAN's band mass", "above_valence_band_eV": 5.87, "below_conduction_band_eV": 0.02, "kind": "shallow donor"}]}}}, "agreement": "The functionals r²SCAN, HSE06 and DD-RSH-CAM agree that this defect can turn positive (a donor level), and that it is stable at a charge of +1 and 0. A level counts here however deep it is, and needn't dope the crystal. The one level that can be compared is (+1/0): r²SCAN, HSE06 and DD-RSH-CAM make it shallow by the same hydrogen-like model, and differ by under 1% of the gap. These results aren't independent: the hybrids start from r²SCAN's structures and spins, or from each other's, and try no other charge, and r²SCAN takes HSE06's band edges.", "formation_energy_from_the_elements_in_mid_gap": {"about": "The guest comes from its element at 0 K, and any atom that it replaces returns to its own, so no compound limits their chemical potentials. The Fermi level is in the middle of HSE06's gap, and each method has its own lowest charge there. The elements have r²SCAN's structures and magnetic orders in each method, but for weak moments and moves worth under 0.05 eV, and any change that r²SCAN found in a larger supercell is added in each. Unless it's noted otherwise, the r²SCAN and rev-vdW-DF2 values are VASP's, shifted by our DFT code's difference from it on single points in r²SCAN. The HSE06 value comes from the same code and supercells as its levels, with no dispersion forces. The rev-vdW-DF2 value comes from single points in VASP on r²SCAN's structures and spins, at each charge within 0.5 eV of the lowest in r²SCAN. HSE06's and rev-vdW-DF2's formation energies haven't been checked against measurements.", "r²SCAN": {"program": "VASP, shifted towards our DFT code", "charge": 1, "energy_eV": -0.21}, "HSE06": {"program": "our DFT code", "charge": 1, "energy_eV": -0.29, "by_charge_with_fermi_level_at_valence_band_top_eV": {"+1": -2.61}}, "rev-vdW-DF2": {"program": "VASP, shifted towards our DFT code", "charge": 1, "energy_eV": -0.15}, "agreement": {"on_the_sign": "they agree", "spread_eV": 0.14, "spread_as_percent_of_the_mean_size": 65}}, "explaining_quantities": {"about": "These are for the first supercell, and the charges that came out stable, except those whose energy is only an estimate. Each functional relaxes from the last one's structure, and stops once it's predicted to gain under 8 meV more (16 in r²SCAN, after its first step), so distances may be a few hundredths of an Å off its own minimum, or still the last one's. One k-point can split bonds that should be equal, by as much as 6% for a soft centre in a narrow gap, and so a splitting of that size doesn't show a real distortion. A guest's move off its site may be false too. Orbitals are Kohn–Sham ones at the supercell's one k-point, which misses the band edges, and count from that functional's own valence-band top with no correction for the cell's charge, so they aren't transition levels. The nearest atoms needn't all be bonded.", "host_band_edges_on_r²SCAN's_structure_with_the_mean_potentials_aligned": {"r²SCAN": {"valence_band_top_eV": 0.0, "conduction_band_bottom_eV": 3.54}, "HSE06": {"valence_band_top_eV": -0.8, "conduction_band_bottom_eV": 3.83}}, "host_static_permittivity_in_r²SCAN_principal_values": [12.3, 12.3, 18.1], "r²SCAN": {"moments_and_shares": "within VASP's atomic spheres", "by_charge": {"+1": {"nearest_atoms_Å": {"O": [1.01, 1.68], "Ga": [2.07, 2.2]}, "largest_move_of_a_host_atom_Å": 0.2, "the_cell's_moment_μB": 0, "highest_filled_orbital": {"eV": -0.12, "percent_on_the_guest": 0}, "lowest_empty_orbital": {"eV": 4.64, "percent_on_the_guest": 0}}}}, "HSE06": {"moments_and_shares": "Hirshfeld's and Voronoi's, in our DFT code", "by_charge": {"+1": {"nearest_atoms_Å": {"O": [1.0, 1.7], "Ga": [2.07, 2.19]}, "largest_move_of_a_host_atom_Å": 0.2, "the_cell's_moment_μB": 0, "highest_filled_orbital": {"eV": -0.14, "percent_on_the_guest": 0}, "lowest_empty_orbital": {"eV": 5.75, "percent_on_the_guest": 1}}}}, "DD-RSH-CAM": {"moments_and_shares": "Hirshfeld's and Voronoi's, in our DFT code", "by_charge": {"+1": {"nearest_atoms_Å": {"O": [0.97, 1.73], "Ga": [2.08, 2.19]}, "largest_move_of_a_host_atom_Å": 0.21, "the_cell's_moment_μB": 0, "highest_filled_orbital": {"eV": -0.14, "percent_on_the_guest": 0}, "lowest_empty_orbital": {"eV": 7.08, "percent_on_the_guest": 1}}}}}, "structure": {"host": {"relaxed_in": "r²SCAN", "relaxed_by": "our DFT code", "cell": {"a": 4.986, "c": 13.444}, "sites": [["Ga", "12c", 0, 0, 0.1446], ["O", "18e", 0.3036, 0, 0.25]], "starting_structure": "a measured one from the Crystallography Open Database"}, "defect_in_r²SCAN": {"supercell_vectors_Å": [[-4.986, -8.635, 0.0], [-9.971, 0.0, 0.0], [-4.986, -2.878, -8.962]], "the_16_nearest_atoms_from_the_guest_by_charge_Å": {"+1": [["O", 0.04, 0.63, 0.79], ["O", -0.81, -0.74, -1.27], ["Ga", -1.79, 0.8, -0.65], ["Ga", 0.95, -0.79, 1.82], ["O", 1.63, 0.87, -1.4], ["Ga", 0.91, 2.23, -0.03], ["O", 0.12, -2.26, 0.88], ["Ga", 0.88, -0.7, -2.25], ["O", -2.38, -0.54, 0.85], ["O", -0.66, 2.17, -1.37], ["Ga", -1.63, -2.14, 0.06], ["O", 2.61, -0.59, 0.88], ["Ga", -1.69, 0.7, 2.3], ["O", 1.84, -2.13, -1.39], ["O", -2.38, 2.01, 0.83], ["O", -0.65, -0.7, 3.09]]}}}, "notes": {"on all the methods": ["Charges from +1 to −1 were calculated, in a supercell of 80 atoms whose images lie 10.0 Å apart. There, at one mean-value k-point, away from Γ, VASP relaxed 31 defect structures with PBEsol, and then, with r²SCAN, the best at each charge that the defect held. A relaxation stops, often at its first step in the second functional, once it is predicted to gain under 4 meV more in the first or 8 meV in the second (16 after its first step), and that gain is counted. One that runs out of steps may have up to 50 meV left. The size correction (after Kumagai and Oba) uses a static permittivity of 12.3 to 18.1 by axis. Of the structures in PBEsol, 16 began from random places, at charges of +1 and −1, and ten of these came to no usable end. Where PBEsol left other forms near the best there, the lowest few were relaxed in r²SCAN too. Last, three in PBEsol began from the best structure of a nearby charge. That stage found no clearly lower state that is counted. Since the first supercell's size can decide between close structures, one more of them, at a charge of +1, was relaxed in r²SCAN in a larger one too. No clearly lower state came of that.", "Only the nearest neighbours are listed, so longer bonds may be left out.", "Every value leaves out spin–orbit coupling, which in r²SCAN hardly changes the host's gap.", "The host was relaxed with its symmetry kept. On a coarser k-mesh that both codes took, VASP's gap with the supercell's PAW files differs from our DFT code's in HSE06 by −0.019 eV (−0.4%), and in DD-RSH-CAM by −0.041 eV (−0.7%). The conduction-band bottom is set by our DFT code's gap, so depths below it from VASP's cells would change by as much against VASP's own.", "DD-RSH-CAM's share of exact exchange comes from the electronic permittivity in r²SCAN, and wasn't made self-consistent. Fitted to the screening in the random-phase approximation on r²SCAN's bands, its inverse range is 1.53 Å⁻¹.", "The search can still miss a lower structure. In 91 settled defects of a random sample, twelve further random starting structures at each charge that they held lowered the least energy at some Fermi level by over 0.1 eV in 11, in r²SCAN's first supercell. The median of those falls was 0.4 eV (17% of the gap), and the largest 1.9 eV. Counting unstable charges too, 27 of 424 states fell by over 0.1 eV. This record's values include no such further random structures.", "To scale any error here, 0.1 eV is 2.2% of this crystal's gap in HSE06. The tests and other runs of ours that the methods' notes cite mostly used earlier builds of the programs."], "on r²SCAN": ["Aligned by the mean electrostatic potential, HSE06's valence-band top lies 0.80 eV below r²SCAN's, and its conduction-band bottom 0.29 eV above r²SCAN's, whose gap is 3.54 eV with the supercell's settings. Unless it is said below, a deep level stays put while those edges move, so its depth changes by that edge's shift.", "With r²SCAN, VASP also relaxed the states that are stable or nearly so in a larger supercell, of 190 atoms whose images lie 13.3 Å apart, and corrected them likewise. That changed their energies by +0.02 eV at +1. The results include those changes, while the structures are the first cell's. Any other charge takes the change of the nearest one that was repeated. Counting from the valence-band top, the first cell alone gave (+1/0) shallow, about 0.018 eV from the conduction-band bottom by a hydrogen-like model.", "The level (+1/0) is shallow: no deeper state of its electron was found by a search that began in PBEsol, and a hydrogen-like model with a calculated band mass of 0.26 free-electron masses binds it by roughly 0.018 eV. No negative state was found to be stable in the gap (though the crossing (+1/−1) lies only 0.17 eV inside the conduction band).", "At a charge of +1, it has 1 O at 1.01 Å.", "At a charge of −1 it or the atoms near it can rearrange, but the best such structure that was found misses being stable by 0.36 eV where it comes nearest: it has 2 Ga at 1.69 Å.", "H₂ is taken as no richer than at 1000 K and 1 bar, and all else is at 0 K. With the Fermi level less than 1.82 eV above the valence-band top its energy is below zero, so it would form until it had pushed the Fermi level back.", "HSE06 often makes so wide a gap too narrow, by a few tenths of an eV or, in the widest, by over 2 eV, so levels may lie further from one edge or both than is given, and one just inside the true gap may be missed. The edges' error also passes into the formation energies of charged states, and of those with a shallow or localised carrier.", "The chemical potentials rest on energies at 0 K in r²SCAN, by our DFT code, of the elements, the host and any competing phases, each relaxed within its symmetry and searched for lower magnetic states in small cells. Those phases were picked from lists of known and predicted crystals by earlier calculations and learned potentials' estimates, so one may have been missed. Unmeasured cells that seem to be only the host with a little of the guest weren't counted."], "on HSE06": ["Our DFT code then relaxed the perfect cell and four of the defect's structures in HSE06, on the same lattice. The perfect cell's atoms hardly moved. The valence-band top and the gap of 4.64 eV are HSE06's by our DFT code for the crystal's own cell, whose atoms were relaxed likewise, but on a k-mesh and with its symmetry kept. That hardly changed the gap.", "At each structure's end our DFT code searched for a lower electronic state, with the net spin free. The atoms were held in that search, so it can miss a state that is lower only once they have moved. For the states that count it found none more than 0.03 eV lower.", "With r²SCAN, VASP also relaxed the states that are stable or nearly so in a larger supercell, of 190 atoms whose images lie 13.3 Å apart, and corrected them likewise. That changed their energies by +0.02 eV at +1. HSE06 wasn't run in that cell, and its energies at those charges are given the same changes. Any other charge takes the change of the nearest one that was repeated.", "As the Fermi level rises through the gap, the defect's charge goes from +1 to 0. (+1/0) is shallow: no deeper state of its electron was found, and a hydrogen-like model with a calculated band mass of 0.26 free-electron masses binds it by roughly 0.018 eV. No negative state was found to be stable in the gap (though the crossing (+1/−1) lies only 0.28 eV inside the conduction band).", "Counting from the valence-band top, the study from r²SCAN's energies, in the same gap, has (+1/0) shallow, about 0.018 eV from the conduction-band bottom by a hydrogen-like model.", "At a charge of +1, it has 1 O at 1.00 Å.", "At a charge of −1 it can rearrange, but the best such structure that was found misses being stable by 0.58 eV where it comes nearest: it has 2 Ga at 1.70 Å.", "The defect's own relaxation in HSE06 gained 0.02 eV at +1, 0.01 eV at 0 and 0.02 eV at −1.", "From H₂ gas at 1000 K and 1 bar, whatever else that would form, H⁺ costs −1.90 eV with the Fermi level at the valence-band top.", "These further numbers aren't settled. Another state at a charge of 0 isn't counted, since some of the charge is in a band. If it is counted, then by HSE06's own states, at +1, 0 and −1, (+1/0) lies 0.85 eV inside the conduction band. The energy of so spread an electron depends on the cell. At its one k-point, the perfect crystal's lowest empty level lies 1.18 eV above the conduction-band bottom, and the electron gains up to 0.17 eV by exchange with itself.", "A shallow level's depth isn't the hybrid's own, since the model takes the mass and permittivity that the study in r²SCAN used. HSE06 often makes so wide a gap too narrow, by a few tenths of an eV or, in the widest, by over 2 eV, so levels may lie further from one edge or both than is given, and one just inside the true gap may be missed."], "on DD-RSH-CAM": ["Our DFT code then relaxed the perfect cell and four of the defect's structures in DD-RSH-CAM, on the same lattice. The perfect cell's atoms moved by up to 0.01 Å, which gained 0.00 eV, and the defect's structures were given the same moves beforehand. The valence-band top and the gap of 5.89 eV are DD-RSH-CAM's by our DFT code for the crystal's own cell, whose atoms were relaxed likewise, but on a k-mesh and with its symmetry kept. That hardly changed the gap. DD-RSH-CAM's share of exact exchange falls from 100% at short range to 25% at long range, which is the inverse of the crystal's electronic permittivity, and is half way between at 0.3 Å.", "At each structure's end our DFT code searched for a lower electronic state, with the net spin free. The atoms were held in that search, so it can miss a state that is lower only once they have moved. For the states that count it found none more than 0.03 eV lower.", "With r²SCAN, VASP also relaxed the states that are stable or nearly so in a larger supercell, of 190 atoms whose images lie 13.3 Å apart, and corrected them likewise. That changed their energies by +0.02 eV at +1. DD-RSH-CAM wasn't run in that cell, and its energies at those charges are given the same changes. Any other charge takes the change of the nearest one that was repeated.", "As the Fermi level rises through the gap, the defect's charge goes from +1 to 0. (+1/0) is shallow: no deeper state of its electron was found, and a hydrogen-like model with a calculated band mass of 0.26 free-electron masses binds it by roughly 0.018 eV. No negative state was found to be stable in the gap (though the crossing (+1/−1) lies only 0.02 eV inside the conduction band).", "Counting from the valence-band top, the study from r²SCAN's energies, in HSE06's gap of 4.6 eV, has (+1/0) shallow, about 0.018 eV from the conduction-band bottom by a hydrogen-like model.", "At a charge of +1, it has 1 O at 0.97 Å.", "At a charge of −1 it can rearrange, but the best such structure that was found misses being stable by 0.06 eV where it comes nearest: it has 2 Ga at 1.69 Å.", "The defect's own relaxation in DD-RSH-CAM gained 0.04 eV at +1, 0.01 eV at 0 and 0.03 eV at −1.", "From H₂ gas at 1000 K and 1 bar, whatever else that would form, H⁺ costs −2.96 eV with the Fermi level at the valence-band top.", "These further numbers aren't settled. Another state at a charge of 0 isn't counted, since some of the charge is in a band. If it is counted, then by DD-RSH-CAM's own states, at +1, 0 and −1, (+1/0) lies 0.59 eV inside the conduction band. The energy of so spread an electron depends on the cell. At its one k-point, the perfect crystal's lowest empty level lies 1.25 eV above the conduction-band bottom, and the electron gains up to 0.48 eV by exchange with itself.", "A shallow level's depth isn't the hybrid's own, since the model takes the mass and permittivity that the study in r²SCAN used. In our tests on oxides of Zn, Cd or main-group metals, DD-RSH-CAM's gap was usually wider than the measured one, in nine of them by 0.7 eV on average. So this gap may be too wide, and levels may lie nearer one edge or both than is given."]}, "run_times": ["HSE06 single point, with a search for lower states, in our DFT code (80 atoms): 14 s on one H200.", "HSE06 relaxation, with a search for lower states, in our DFT code, 5 runs (80 to 81 atoms): 13 to 18 s each on one H200.", "HSE06 band edges of the host in our DFT code (10 atoms): 11 s on 16 vCPUs (AMD EPYC).", "HSE06 relaxation of the host's own cell in our DFT code (10 atoms): 19 s on 8 vCPUs (AMD EPYC).", "DD-RSH-CAM single point, with a search for lower states, in our DFT code (80 atoms): 18 s on one H200.", "DD-RSH-CAM relaxation, with a search for lower states, in our DFT code, 5 runs (80 to 81 atoms): 13 to 26 s each on one H200.", "DD-RSH-CAM band edges of the host in our DFT code (10 atoms): 16 s on 16 vCPUs (AMD EPYC).", "DD-RSH-CAM relaxation of the host's own cell in our DFT code (10 atoms): 51 s on 8 vCPUs (AMD EPYC).", "DD-RSH-CAM band edges of the host in our DFT code (10 atoms): 34 s on 8 vCPUs (AMD EPYC).", "HSE06 single point of a reference in our DFT code (2 atoms): 5 s on 8 vCPUs (AMD EPYC).", "DD-RSH-CAM single point of a reference in our DFT code (2 atoms): 16 s on 8 vCPUs (Intel Xeon).", "r²SCAN single point, with a search for lower states, in our DFT code, 2 runs (80 to 81 atoms): 65 to 83 s each on 8 vCPUs (Intel Xeon).", "r²SCAN single point of a reference in our DFT code (2 atoms): 4 s on 8 vCPUs (AMD EPYC)."]}